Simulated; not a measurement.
{"formula": "ErPO4", "space_group": "I4_1/amd", "property": "relaxed structure and ground state", "method": {"name": "MS2", "program": "VASP 6.6.1", "in_general": "The crystal is relaxed with density functional theory in VASP, a plane-wave PAW code, using MS2, a meta-GGA functional, with spin. DFT starts from a learned potential's guess (PET-MAD or PET-OMat) where that lies near the starting structure, and from the starting structure too where the guess goes far. A few collinear magnetic orders are tried wherever a moment survives, and the relaxation keeps the starting symmetry unless such an order lowers it. All this is at 0 K, for perfectly ordered crystals, without zero-point energy, spin–orbit coupling, a Hubbard U or long-range dispersion forces. VASP gives the energies, forces and stresses, and our own optimiser moves the atoms and the cell, with the stress corrected for the finite cutoff. In our tests, runs on one structure settled in states up to 0.17 eV per atom apart, and volumes were up to 8% too small.", "caveats": ["Holding 4f in the core can leave false steps in formation energy against La and Lu, which keep it in the valence. We haven't measured them in MS2. A frozen 4f shell overstates the lanthanides' contraction. In our r²SCAN tests against measured cells, insulators' volumes were typically 2% too large with Pr or Nd and 1 to 2% too small with Dy to Tm, against 0.5% too large with Y, La or Lu.", "Our PAW files hold the 4f electrons of Er in the core, as those of a trivalent ion, so its 4f moments and levels are left out unless a method treats that shell by name."]}, "notes": ["Er is calculated as trivalent, with its 4f electrons held in the core, so their moment and levels are left out.", "Holding 4f in the core can leave false steps in formation energy against La and Lu, which keep it in the valence. We haven't measured them in MS2. A frozen 4f shell overstates the lanthanides' contraction. In our r²SCAN tests against measured cells, insulators' volumes were typically 2% too large with Pr or Nd and 1 to 2% too small with Dy to Tm, against 0.5% too large with Y, La or Lu."], "values": {"volume_Å3_per_atom": 11.56, "density_g_per_cm3": 6.28, "formation_energy_eV_per_atom": -3.127, "band_gap_eV": 6.64, "least_direct_gap_eV": 6.64, "magnetic_order_without_4f_moments": "none"}, "structure": {"origin_choice": 2, "cell": {"a": 6.828, "c": 5.949}, "sites": [["Er", "4a", 0, 0.75, 0.125], ["P", "4b", 0, 0.25, 0.375], ["O", "16h", 0, 0.0741, 0.2131]], "relaxed_in": "MS2", "starting_structure": "a measured one from the Crystallography Open Database", "before_relaxation": {"space_group": "I4_1/amd", "origin_choice": 2, "cell": {"a": 6.851, "c": 5.997}, "sites": [["Er", "4a", 0, 0.75, 0.125], ["P", "4b", 0, 0.25, 0.375], ["O", "16h", 0, 0.0743, 0.216]]}}, "measured": ["Measured at an unlisted temperature: a = 6.851 Å and c = 5.997 Å (Ni et al., American Mineralogist 80, 21, 1995; COD 9001658). The relaxed volume is 1.5% smaller. In the measured cell, the relaxed fractional coordinates put every atom within 0.02 Å of its measured place."], "notes_on_the_results": {"notes": ["Relaxed ErPO₄: space group I4_1/amd, 12 atoms in the primitive cell, 11.56 Å³ per atom, 6.28 g/cm³", "Neighbours: Er has 8 O (4 at 2.27 and 4 at 2.34 Å) [distorted ErO₈ triangular dodecahedron]. P has 4 O at 1.54 Å. O has 1 P at 1.54 Å and 2 Er at 2.27 and 2.34 Å. The shortest Er–Er distance is 3.72 Å.", "Formation energy: −3.127 eV per atom, from hcp Er (space group P6_3/mmc), black P (space group Cmce; measured enthalpies usually start from red P or else from white P, which lies higher) and O₂ molecules.", "Magnetism: no moments survive from a start with parallel spins. Er's 4f moment is left out, since its 4f electrons are held in the core.", "Band gap (MS2): 6.64 eV, direct, at Γ."]}, "run_times": {"this_calculation": ["VASP, MS2 single point, 2 runs (12 atoms): 96 s (144 k-points) and 1.9 min (32 k-points, spin-polarised, light settings) on 4 vCPUs (AMD EPYC).", "The learned potential PET-OMat, finite-difference Hessian to precondition DFT's relaxation (12 atoms): 9 s on 4 vCPUs (AMD EPYC).", "VASP, MS2 relaxation (12 atoms, 32 k-points, 3 steps): 2.3 min on 4 vCPUs (AMD EPYC).", "VASP, MS2 single point with band energies (12 atoms, 4×4×4 k-mesh, bands at 60 k-points): 4.6 min on 4 vCPUs (AMD EPYC).", "Together these used 42 vCPU-minutes."]}}